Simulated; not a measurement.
{"formula": "RbHgF5", "space_group": "C2/m", "property": "relaxed structure and formation energy", "method": {"name": "r²SCAN", "program": "our DFT code", "known_error": "On oxides and halides in our tests, it missed measured formation enthalpies by 0.07 eV per atom and volumes by 1% on average. Its competing phases and elements may have used any of our builds. Put on one zero, their energies agreed within 0.13 meV per atom in nine of ten, but about one magnetic run in fifty ended in another state."}, "notes": ["The values with spin–orbit coupling rest on a further run, with no atom moved. All the others leave it out. In our tests on six compounds, our DFT code and VASP differed by 0.01 eV per atom on average in the coupling's effect on the formation energy.", "The hull is built from a list of measured and predicted phases of these elements, in the same method. Most of those were relaxed by a learned potential and then loosely by DFT, which in a few left the potential's cell as it was.", "A label such as F1 counts that element's sites, in the structure's order.", "The formation energy is relative to bcc Rb, solid Hg and F₂ molecules.", "Our list of phases has no other structure of this formula, so none was compared.", "Its two gaps alone don't show whether spin–orbit coupling has inverted the bands."], "caution": "Some of these results are doubtful; see the notes after them.", "structure": {"cell": {"a": 10.853, "b": 8.692, "c": 7.658, "beta": 135.24}, "sites": [["Rb", "4i", 0.2035, 0, 0.4053], ["Hg", "4e", 0.25, 0.25, 0], ["F", "4i", 0.159, 0, 0.9986], ["F", "8j", 0.0057, 0.2895, 0.7033], ["F", "8j", 0.2119, 0.308, 0.2024]], "relaxed_in": "r²SCAN", "before_relaxation": {"source": "a calculated one from the Alexandria database", "space_group": "C2/m", "cell": {"a": 11.137, "b": 8.789, "c": 7.868, "beta": 134.94}, "sites": [["Rb", "4i", 0.2075, 0, 0.4148], ["Hg", "4e", 0.25, 0.25, 0], ["F", "4i", 0.168, 0, 0.9981], ["F", "8j", 0.0024, 0.2871, 0.7076], ["F", "8j", 0.216, 0.3004, 0.2127]]}}, "values": {"formation_energy_eV_per_atom": -1.673, "energy_above_hull_meV_per_atom": 1, "cohesive_energy_eV_per_atom": 2.47, "band_gap_eV": 0.07, "gap_is_direct": false, "least_direct_gap_eV": 0.14, "density_g_per_cm3": 4.98, "volume_Å3_per_atom": 18.17, "magnetic_order": "none", "formation_energy_with_spin_orbit_eV_per_atom": -1.696, "band_gap_with_spin_orbit_eV": 0.13, "least_direct_gap_with_spin_orbit_eV": 0.2, "dimensions_of_bonding": 3, "is_polar": false, "nearest_neighbours_Å": {"Hg–F": 1.93, "Rb–F": 2.79}, "neighbours": {"Rb": "10 F at 2.79 to 3.13 Å", "Hg": "6 F (2 at 1.93, 2 at 1.94 and 2 at 2.38 Å) [HgF₄ square]", "F1": "2 Hg at 2.38 Å (131° apart) and 2 Rb at 2.79 Å", "F2": "1 Hg at 1.94 Å and 2 Rb at 2.95 and 3.08 Å", "F3": "1 Hg at 1.93 Å and 2 Rb at 2.96 and 3.13 Å"}, "lowest_mixture_of_other_formulas": [{"formula": "Rb2HgF6", "space_group": "P-3m1", "share_of_atoms": 0.643, "formation_energy_eV_per_atom": -2.011, "structure_is_from": "OQMD"}, {"formula": "HgF4", "space_group": "P2_1/c", "share_of_atoms": 0.357, "formation_energy_eV_per_atom": -1.067, "structure_is_from": "our own calculations"}], "energy_above_that_mixture_meV_per_atom": 1}, "notes_on_the_results": {"notes": ["DFT reaches this structure both by itself and after a learned potential has taken the relaxation's first steps. No distortion of lower symmetry was looked for, except any that an order of spins or orbitals brings, so the crystal may be unstable against one.", "With a gap as narrow as this crystal's, r²SCAN can put the wrong valley lowest, as it does in Ge.", "Through its 6 F, Hg shares corners with 2 Hg (Hg–F–Hg 131°). That count leaves out Rb.", "No lower state came from starting with parallel spins. The first, coarse run had moments, which died in the relaxation.", "The band gap is indirect, from Γ to the zone-boundary point k = (0, 1, 0). The least direct gap lies at the zone-boundary point k = (0, 1, 0). Here k is in the reciprocal axes of the conventional cell.", "In r²SCAN, a gap as narrow as this crystal's is often half the real one, or less."]}, "run_times": {"relaxation_and_ground_state": ["The learned potential PET-MAD, first guess at the structure, which DFT may not use (14 atoms): 14 s on 4 vCPUs (AMD EPYC).", "Our DFT code, r²SCAN single point, 6 runs (14 atoms): from 8 s (72 k-points, light settings) to 24 s (72 k-points, spin-polarised, light settings) on 4 vCPUs, summing to 92 s.", "Our DFT code, r²SCAN single point (14 atoms, 7×7×7 k-mesh): 21 s on 16 vCPUs (Intel Xeon).", "Our DFT code, r²SCAN relaxation, 4 runs (14 atoms, spin-polarised): from 13 s (60 k-points, 7 steps) to 67 s (180 k-points, 10 steps) on 16 vCPUs, summing to 2.4 min.", "Our DFT code, r²SCAN single point with band energies, 2 runs (14 atoms, 180 k-points): 9 s (bands at 10 k-points) and 13 s (bands at 238 k-points) on 16 vCPUs.", "Our DFT code, r²SCAN+SOC single point with band energies, 2 runs (14 atoms, 108 k-points): 14 s (bands at 11 k-points) and 27 s (with a search for the band edges over many further k-points) on 16 vCPUs.", "Together these used 67 vCPU-minutes."]}}